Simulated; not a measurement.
{"formula": "PbInS2Cl", "space_group": "P2_1/m", "property": "refractive index and optical absorption", "method": {"name": "r²SCAN+rVV10 by independent particles, moved to HSE06's gap, without excitons, local fields, phonons or spin–orbit coupling", "program": "dft", "known_error": "In our tests on 54 crystals with direct gaps over 1.2 eV, it missed the refractive index measured below the gap by 3% on average, while Abbe numbers were about a quarter too high, and absorption near the edge was often only half the measured."}, "notes": ["Local fields would lower the index and the absorption most for light polarised perpendicular to its layers. In our tests on four layered semiconductors, that index less the one within the layers was 0.2 to 0.6 too high, so a large birefringence may be half the real one, and a small one many times too small or of the wrong sign. If p, d or f levels of Pb form a band edge, spin–orbit coupling mixes them, which can brighten a weak or forbidden transition, though not one that parity forbids, and can shrink the spread between polarisations.", "The onsets share the error of HSE06's gap. In our tests on 150 semiconductors to which it gave 1 to 4 eV, HSE06 missed the measured gap by 0.3 eV on average, and was up to about 1 eV too narrow in ionic ones.", "In our tests on five halides of Tl or Pb, HSE06's gap with the coupling was 0.4 to 1.0 eV narrower than the measured one.", "Coordinates of k are in the reciprocal axes of the conventional cell."], "caution": "Some of these results are doubtful; see the notes after them.", "structure": {"cell": {"a": 6.105, "b": 5.533, "c": 8, "beta": 83.14}, "sites": [["Pb", "2e", 0.2611, 0.25, 0.0897], ["In", "2e", 0.0853, 0.25, 0.6429], ["S", "2e", 0.885, 0.25, 0.9281], ["S", "2e", 0.9447, 0.25, 0.3694], ["Cl", "2e", 0.4703, 0.25, 0.6902]], "relaxed_in": "r²SCAN+rVV10", "starting_structure": "a calculated one from the Alexandria database"}, "values": {"refractive_index_at_long_wavelengths": 2.46, "electronic_permittivity": 6.06, "refractive_index_at_589_nm": 2.64, "refractive_index_at_589_nm_by_polarisation": {"nearly perpendicular to the bc plane": 2.48, "at 5° from c": 2.6, "along b": 2.82}, "birefringence_at_long_wavelengths": 0.247, "birefringence_at_589_nm": 0.336, "abbe_number": null, "onset_of_direct_absorption_at_1_per_μm_eV": 3.09, "onset_above_band_gap_eV": 0.78, "onset_of_direct_absorption_at_10_per_μm_eV": 3.58, "direct_absorption_at_589_nm_per_μm": 0, "efficiency_of_an_ideal_solar_cell_0.5_μm_thick_by_direct_absorption_percent": 3.9}, "ground_state": {"method": "r²SCAN+rVV10", "program": "dft", "energy_above_hull_meV_per_atom": 99, "magnetic_order": "none"}, "notes_on_the_results": {"notes": ["Every transition is moved up by 0.50 eV, which makes the least direct gap 2.62 eV, as in HSE06. The band gap in HSE06 is 2.31 eV, and without phonons nothing is absorbed between the two.", "The transition across r²SCAN+rVV10's least direct gap, at a point near k = (0.29, 0, −0.06), is weak: its Kane energy 2|p|²/m is 0.09 eV, as a mean over polarisations. The first transition at that point whose mean Kane energy is 1 eV or more lies 1.08 eV higher.", "Direct absorption that is under 1 per μm, but can still matter in a thick piece, begins at the least direct gap of 2.62 eV.", "Some polarisation reaches 1 per μm at 2.85 eV, and at 3.39 eV all of them do, a spread of 0.54 eV. The first polarisation lies at 30° from a and the last along b, 90° apart.", "Up to 10 eV, the mean ε₂, smoothed by 0.1 eV, has a peak of 11 at 5.0 eV.", "The mean index rises by 0.1579 from 656 to 486 nm, for an Abbe number of 10.4, which doesn't count, since the crystal absorbs at or near those wavelengths.", "Sunlight (AM1.5G) offers 8.8 mA/cm² above the band gap of 2.31 eV, of which a film 500 nm thick on a mirror, with no reflection at its front, absorbs 2.2 by direct transitions. With only the radiative loss of a perfect absorber with that gap, a film's efficiency would be 3.9%. With so indirect a gap a real film also absorbs with a phonon's help, as silicon does, and could be far more efficient.", "Spin–orbit coupling, which is left out, narrows the least direct gap by 0.08 eV, and may move the onsets by as much.", "The remaining notes are on the crystal's structure and ground state.", "The crystal's relaxation moved far from the starting structure.", "Spin–orbit coupling narrows the gap in r²SCAN+rVV10 little, if at all. In our tests on such compounds of Pb, Bi or Po, that gap was typically 20 to 30% narrower than HSE06's, which may itself be too wide."]}, "run_times": {"this_property": ["HSE06 single point with band energies (10 atoms, 40 k-points, bands at 8 k-points): 9 s on 16 vCPUs (AMD EPYC).", "r²SCAN+rVV10 single point with independent-particle optics (10 atoms, 75 k-points, 95 bands, k·p interpolation between the k-points): 63 s on 4 vCPUs (Intel Xeon).", "r²SCAN+rVV10 single point with independent-particle optics (10 atoms, 75 k-points, 1 k-point for the optics, 19 empty bands): 29 s on 4 vCPUs (Intel Xeon).", "Together these used 8.5 vCPU-minutes."]}}